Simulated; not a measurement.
{"formula": "Sr2Cr2O5N", "space_group": "P4/mmm", "property": "magnetic ground state among collinear orders", "method": {"name": "r²SCAN+U (U = 1 eV on Cr)", "program": "dft", "known_error": "On oxides and halides with a U in our tests, it told rightly whether a magnet has a net moment or is an antiferromagnet in 158 of 184, missed measured ordered moments by 0.3 μB on average, and gave an order to 10 of 11 that really have none. Its competing phases and elements may have used any of our builds. Put on one zero, their energies agreed within 0.13 meV per atom in nine of ten, but about one magnetic run in fifty ended in another state."}, "notes": ["The moments are spins alone, and a site's is that within a sphere whose radius is about 0.4 of its atom's shortest bond.", "A label such as O2 counts that element's sites, in the structure's order."], "caution": "Some of these results are doubtful; see the notes after them.", "structure": {"cell": {"a": 3.872, "c": 7.47}, "sites": [["Sr", "1a", 0, 0, 0], ["Sr", "1b", 0, 0, 0.5], ["Cr", "2h", 0.5, 0.5, 0.2591], ["O", "1c", 0.5, 0.5, 0], ["O", "4i", 0, 0.5, 0.2525], ["N", "1d", 0.5, 0.5, 0.5]], "relaxed_in": "r²SCAN+U (U = 1 eV on Cr)", "starting_structure": "a calculated one from the Open Quantum Materials Database"}, "values": {"magnetic_order": "antiferromagnetic", "kind_of_order_is_decided_in_this_method": false, "net_moment_μB_per_formula_unit": 0.0, "site_moments_μB": {"Cr": [1.54, -1.54], "O2": [0.09, -0.09, 0.0], "N": [0.6, -0.6]}, "list_of_orders": [{"order": "the ground state's order (spins opposed in none of the Cr–Cr pairs at 3.59 Å, all at 3.86 Å and half at 3.88 Å)", "energy_meV_per_magnetic_atom": -23}, {"order": "spins opposed in none of the Cr–Cr pairs at 3.59 Å, none at 3.86 Å and half at 3.88 Å", "energy_meV_per_magnetic_atom": -15.6}, {"order": "spins opposed in none of the Cr–Cr pairs at 3.59 Å, all at 3.86 Å and none at 3.88 Å", "energy_meV_per_magnetic_atom": -9.4}, {"order": "parallel spins", "energy_meV_per_magnetic_atom": 0}, {"order": "spins opposed in all of the Cr–Cr pairs at 3.59 Å, all at 3.86 Å and all at 3.88 Å", "energy_meV_per_magnetic_atom": 205}]}, "ground_state": {"method": "r²SCAN+U", "program": "dft", "energy_above_hull_meV_per_atom": 252}, "notes_on_the_results": {"notes": ["By their coarse meshes of k-points, the list's energies can be several meV off.", "The magnetic order is undecided, since the states that were compared may fill their orbitals differently. The values are for the one that ends lowest. Spins are parallel out to 3.60 Å, and opposed in 3/5 of the Cr–Cr pairs at 3.87 Å and in half at 5.29 Å. The spins form (101) layers 1.8 Å apart, two up and two down. The pairs that O or N bridges at over 140° are Cr–N–Cr at 3.60 Å (180°), all parallel; and Cr–O–Cr at 3.87 Å (177 to 180°), 3/5 opposed.", "This is the lowest state found from 23 collinear starts. The list's distances and energies, per Cr, are from rougher runs with fewer k-points, on the structure relaxed from parallel spins. With the two compared states relaxed and with the full k-points, this state lies 35 meV per Cr below parallel spins. The list leaves out further states, from +1.4 up.", "This order drops a symmetry axis through the Cr ions, whose partly filled d level can then take a filling of its orbitals that parallel spins may have missed. So its difference from parallel spins may not be a coupling of the spins, and the order is in doubt.", "In its magnetic order, a distortion strains the crystal by up to 1.3%, which is averaged out in the structure that is given.", "The electrons with a U may settle in several states, and this is the lowest that a search found in this cell.", "The crystal comes out as a metal with its U, which suits insulators: a U favours moments, and an order of charges or orbitals that would open a gap can be missed."]}}